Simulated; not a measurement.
{"title": "The resistivity that dilute Cl adds to Al3Nb", "method": "Plane-wave PAW DFT in our DFT code, at 570 eV with a Fermi–Dirac smearing of 0.1 eV. In a small cell of 64 sites, r²SCAN relaxed each defect from one or more shaken starts with no symmetry, and the lowest end was searched for lower electronic and magnetic states in each functional but LAK, which is run without spin, and only where r²SCAN finds no moment. A moment that gains under 0.01 eV is dropped. That form, and up to two within 0.2 eV of it, were then relaxed with their symmetry held in a large cell of 256 sites at the crystal's own lattice, which chose between them. The resistivity is that of a lone defect in the infinite metal, to all orders in the large cell's self-consistent potential (on 4×4×4 k-points), and is averaged over its equivalent sites and orientations. One at.% is one defect for each 100 of the crystal's atoms. The final runs, which give the resistivities, moments and energies (but for those of the next lowest ends), have a smearing of 0.03 eV instead, unless a doubt says otherwise. They start from the structures and moments that were found with 0.1 eV, and have no spin where there were no moments. Between the sites, a separate search in that small cell began from the host's own relaxed interstitials, with the guest in the place of a neighbouring host atom. Up to five of its lowest new ends were further starts, and were ranked in the large cell too. One is taken if it's lower by about 0.02 eV or more. PBEsol, RPBE and LAK take the same structure, scaled to their own volume of the crystal. It's the cold, dilute limit, with no phonons, clusters or Kondo effect, and with no spin–orbit coupling unless that is named.", "our tests": "In our r²SCAN tests on about ten symmetric defects in six good metals, a denser mesh or a smearing of 0.04 eV changed the resistivity by at most 2%, and a cell of half the size by at most 4% (or 5% for one very weak scatterer). On 28 impurities' places, about twice as many fresh starts of the same kinds found nothing lower by more than about 0.01 eV, but other kinds of start often did. The functionals' spread is no bound on the error. In the cases that have a smearing of 0.03 eV and a denser mesh, one or three fewer divisions changed about 1,000 resistivities with no moment by a median 0.1%, and none by over 10%. Of those with a moment, they changed 2 of 164 in compounds by over 10%, and 8 of 57 in elements. In nonmagnetic hosts they changed the cells' moments by a median 6%, and about one in six by over 20%. The lab check had a smearing of 0.1 eV. Every guest between the sites also had a separate search, which began with it in a host atom's place. That found a lower form for about one in twelve, all in compounds, and their records give that form or tell of it. About half of all the guests between the sites also had a wider search in VASP, which led to a form lower than ours for about 4% of them, so some of the rest probably have one too. Where H, B, C, N, O, F, P, S, Cl or Ar stands for a host atom, it was also searched from farther off that site. That found a lower form or pair at about one site in five, as their records say. Other guests had that search only in a few roomy hosts. About 600 of the searched sites also had a wider search in VASP, which led to a still lower form or pair at about 4% of them, so some of the rest probably have one too.", "lab check": "This method passed its lab check on elemental metals. The main method differed from the measured residual resistivities of 67 solutes and vacancies, in 12 elemental metals, by 30% on average, where our limit for passing is 35%. The 6 vacancies were off by a factor of 1.6 on average (5 too high), and the 12 solutes in cobalt by a factor of 1.6 on average (11 too low). The worst was a magnetic solute, too low by a factor of 4.9 in r²SCAN, but within a quarter in three other functionals. The main method differed from 6 less certain values, among them Ru's only two, by a factor of 2.3 on average. We found no measurement for Rh, Ir or a compound.", "host": {"formula": "Al3Nb", "structure": "D022", "space group": "I4/mmm (139)", "a, b and c in r²SCAN, Å": [3.835, 3.835, 8.579]}, "defects": [{"defect": "Cl between the sites", "the added resistivity in the dilute limit, in µΩ·cm per at.%, as a mean over directions": {"r²SCAN": 47.8, "PBEsol": 44.3, "RPBE": 44.9, "LAK": 51.8}, "the methods' range, as % of their mean": 16, "that resistivity along each axis, in r²SCAN": {"a": 34.9, "c": 73.7}, "that resistivity from the small cell, in r²SCAN": {"relaxed": 56.2}, "the relaxed defect, in r²SCAN": {"nearest atoms' distances from it, Å (and those of their sites in the perfect crystal)": ["2 Al at 2.18 (1.64)", "1 Nb at 2.31 (2.01)", "2 Al at 2.49 (2.27)", "1 Al at 2.61 (2.38)"], "largest move of a host atom, Å": 0.55, "swelling of the crystal at a fixed number of sites, Å³, from the stress": 26.2}, "search": {"starts": 5, "of which ended in this form": 1, "next lowest ends, in r²SCAN": [{"eV higher, in the large cell": -0.01, "nearest atoms": {"Al": 5, "Nb": 1}, "shortest distance, Å": 2.16}, {"eV higher, in the large cell": 0.01, "nearest atoms": {"Al": 3, "Nb": 2}, "shortest distance, Å": 2.06}, {"eV higher, in the large cell": 0.01, "nearest atoms": {"Nb": 1, "Al": 5}, "shortest distance, Å": 2.27}]}, "doubts": ["Some of these results are doubtful; see the notes after them."], "notes_on_the_results": {"doubts": ["Defects add very much in this crystal, as they do in semimetals. The value is only the slope at vanishing concentration, with the pure, cold crystal's Fermi level. A whole at.% would shift and blur the bands, and may add far less, as it may at room temperature.", "The small cell's value is 18% higher, so the large one's may not have converged.", "Its r²SCAN energy of formation is about 0.4 eV lower than in the small cell, and so may not have converged.", "Another form lies within 0.04 eV, and may be the real one."]}}, {"defect": "Cl on the Al site 2b", "the added resistivity in the dilute limit, in µΩ·cm per at.%, as a mean over directions": {"r²SCAN": 133.0, "PBEsol": 130.0, "RPBE": 138.0, "LAK": 135.0}, "the methods' range, as % of their mean": 6, "that resistivity along each axis, in r²SCAN": {"a": 132.0, "c": 134.0}, "that resistivity from the small cell, in r²SCAN": {"relaxed": 223.0, "with the host's atoms left on their sites": 269.0}, "the relaxed defect, in r²SCAN": {"nearest atoms' distances from it, Å (and those of their sites in the perfect crystal)": ["4 Nb at 2.68 (2.71)", "8 Al at 2.95 (2.88)"], "largest move of a host atom, Å": 0.08, "swelling of the crystal at a fixed number of sites, Å³, from the stress": 3.0, "Bader charge, e": -0.92, "host atoms' median Bader charges, e": {"Nb": -0.6}}, "search": {"starts": 2, "of which ended in this form": 2}, "doubts": ["Some of these results are doubtful; see the notes after them."], "notes_on_the_results": {"doubts": ["Defects add very much in this crystal, as they do in semimetals. The value is only the slope at vanishing concentration, with the pure, cold crystal's Fermi level. A whole at.% would shift and blur the bands, and may add far less, as it may at room temperature.", "The small cell's value is 68% higher, so the large one's may not have converged.", "In LAK the program warns that the defect's disturbance fills the supercell."]}}, {"defect": "Cl on the Al site 4d", "the added resistivity in the dilute limit, in µΩ·cm per at.%, as a mean over directions": {"r²SCAN": 191.0, "PBEsol": 180.0, "RPBE": 173.0, "LAK": 180.0}, "the methods' range, as % of their mean": 10, "that resistivity along each axis, in r²SCAN": {"a": 129.0, "c": 314.0}, "that resistivity from the small cell, in r²SCAN": {"relaxed": 242.0, "with the host's atoms left on their sites": 248.0}, "the relaxed defect, in r²SCAN": {"nearest atoms' distances from it, Å (and those of their sites in the perfect crystal)": ["2 Nb at 2.53 (2.54)", "2 Al at 2.74 (2.54)", "4 Al at 2.83 (2.75)"], "largest move of a host atom, Å": 0.22, "distance from the site's middle, Å": 0.48, "swelling of the crystal at a fixed number of sites, Å³, from the stress": 6.6, "Bader charge, e": -0.97, "host atoms' median Bader charges, e": {"Nb": -0.6}}, "search": {"starts": 2, "of which ended in this form": 2}, "doubts": ["Some of these results are doubtful; see the notes after them."], "notes_on_the_results": {"doubts": ["Defects add very much in this crystal, as they do in semimetals. The value is only the slope at vanishing concentration, with the pure, cold crystal's Fermi level. A whole at.% would shift and blur the bands, and may add far less, as it may at room temperature.", "The small cell's value is 27% higher, so the large one's may not have converged.", "In r²SCAN, PBEsol, RPBE and LAK the program warns that the defect's disturbance fills the supercell."]}}, {"defect": "Cl bound to a vacancy on the Nb site", "the added resistivity in the dilute limit, in µΩ·cm per at.%, as a mean over directions": {"r²SCAN": 118.0, "PBEsol": 107.0, "RPBE": 115.0, "LAK": 136.0}, "the methods' range, as % of their mean": 24, "that resistivity along each axis, in r²SCAN": {"a": 133.0, "c": 87.6}, "that resistivity from the small cell, in r²SCAN": {"relaxed": 118.0, "with the host's atoms left on their sites": 115.0}, "the relaxed defect, in r²SCAN": {"nearest atoms' distances from it, Å (and those of their sites in the perfect crystal)": ["4 Al at 2.43 (2.23)", "4 Al at 2.90 (2.89)"], "largest move of a host atom, Å": 0.21, "distance from the site's middle, Å": 1.01, "swelling of the crystal at a fixed number of sites, Å³, from the stress": 9.6, "Bader charge, e": -1.31, "host atoms' median Bader charges, e": {"Nb": -0.6}}, "search": {"starts": 2, "of which ended in this form": 2}, "doubts": ["Some of these results are doubtful; see the notes after them."], "notes_on_the_results": {"doubts": ["Defects add very much in this crystal, as they do in semimetals. The value is only the slope at vanishing concentration, with the pure, cold crystal's Fermi level. A whole at.% would shift and blur the bands, and may add far less, as it may at room temperature.", "Its r²SCAN energy of formation is about 0.3 eV lower than in the small cell, and so may not have converged."]}}], "where it sits": {"about": "Each place's energy over the lowest one's, in eV, with any host atom that it replaces returned to the crystal. Vibrations are left out, and this doesn't say how much dissolves. The energies depend on the host's chemical potentials, and are given at the two outer bounds, where one of its own point defects costs nothing. A compound that forms a second phase first can stop an eV or more short of either. A functional is left out if those defects lack it, or if in it they would form by themselves. A place that is lowest at both bounds is lowest at any composition, and otherwise these don't settle it.", "at the bound that is rich in Al": {"between the sites": {"r²SCAN": 4.75, "PBEsol": 4.59, "RPBE": 4.43}, "on the Al site 2b": {"r²SCAN": 2.96, "PBEsol": 2.88, "RPBE": 2.79}, "on the Al site 4d": {"r²SCAN": 3.14, "PBEsol": 2.92, "RPBE": 2.81}, "bound to a vacancy on the Nb site": {"r²SCAN": 0.0, "PBEsol": 0.0, "RPBE": 0.0}}, "at the bound that is rich in Nb": {"between the sites": {"r²SCAN": 2.84, "PBEsol": 2.7, "RPBE": 2.56}, "on the Al site 2b": {"r²SCAN": 0.0, "PBEsol": 0.0, "RPBE": 0.0}, "on the Al site 4d": {"r²SCAN": 0.18, "PBEsol": 0.05, "RPBE": 0.01}, "bound to a vacancy on the Nb site": {"r²SCAN": 1.28, "PBEsol": 1.08, "RPBE": 0.88}}, "halfway between those": {"between the sites": {"r²SCAN": 3.15, "PBEsol": 3.11, "RPBE": 3.05}, "on the Al site 2b": {"r²SCAN": 0.84, "PBEsol": 0.9, "RPBE": 0.96}, "on the Al site 4d": {"r²SCAN": 1.02, "PBEsol": 0.95, "RPBE": 0.97}, "bound to a vacancy on the Nb site": {"r²SCAN": 0.0, "PBEsol": 0.0, "RPBE": 0.0}}}, "series": ["The resistivity of Cl between the sites in conductors for wiring (those whose own defects typically add over 60 µΩ·cm per at.%)", "The resistivity of foreign atoms between the sites of Al3Nb", "The resistivity of Cl in place of an atom in conductors for wiring (those whose own defects typically add over 60 µΩ·cm per at.%)", "The resistivity of foreign atoms on the Al site 2b of Al3Nb", "The resistivity of foreign atoms on the Al site 4d of Al3Nb", "The resistivity of foreign atoms on the Nb site of Al3Nb"], "structures, in r²SCAN": {"crystal": {"primitive vectors, Å": [[-3.8346, 0.0, 0.0], [0.0, 3.8346, 0.0], [1.9173, -1.9173, -4.2896]], "atoms, Å": ["Al -1.9173 1.9173 0", "Al 0 1.9173 -2.1448", "Al -1.9173 0 -2.1448", "Nb 0 0 0"], "supercell, in primitive vectors": [[2, 2, 4], [-1, -5, -2], [3, -1, -2]]}, "Cl between the sites": {"place in the crystal, Å": [1.597, -1.597, -2.333], "nearest atoms, from there": ["Cl 0 0 0", "Al -2.118 -0.397 0.36", "Al 0.397 2.118 0.36", "Nb 0.351 -0.351 -2.255", "Al 2.449 -0.349 0.256", "Al 0.349 -2.449 0.256", "Al 0.327 -0.327 2.564", "Al -1.613 1.613 -2.053", "Nb -1.643 1.643 2.4", "Al 2.243 1.613 -1.963", "Al -1.613 -2.243 -1.963", "Nb -1.627 -2.263 2.35", "Nb 2.263 1.627 2.35", "Al 2.244 -2.244 -1.968", "Nb 2.238 -2.238 2.314", "Al -1.685 3.56 0.187", "Al -3.56 1.685 0.187", "Nb -3.523 -0.324 -1.969", "Nb 0.324 3.523 -1.969", "Al -3.609 -2.387 0.178", "Al 2.387 3.609 0.178", "Al -3.56 -0.314 2.557", "Al 0.314 3.56 2.557", "Al 0.333 1.598 -4.171", "Al -1.598 -0.333 -4.171", "Al -1.627 -4.19 0.187", "Al 4.19 1.627 0.187"]}, "Cl on the Al site 2b": {"place in the crystal, Å": [-1.917, 1.917, 0.0], "nearest atoms, from there": ["Cl 0 0 0", "Nb -1.893 1.893 0", "Nb 1.893 -1.893 0", "Nb 1.893 1.893 0", "Nb -1.893 -1.893 0", "Al 1.953 0 -2.216", "Al 0 -1.953 -2.216", "Al 0 1.953 2.216", "Al -1.953 0 2.216", "Al 0 1.953 -2.216", "Al -1.953 0 -2.216", "Al 0 -1.953 2.216", "Al 1.953 0 2.216", "Al 0 -3.818 0", "Al 0 3.818 0", "Al -3.818 0 0", "Al 3.818 0 0", "Nb 0 0 -4.283", "Nb 0 0 4.283"]}, "Cl on the Al site 4d": {"place in the crystal, Å": [0.0, 1.917, -2.145], "nearest atoms, from there": ["Cl 0 0 0.478", "Al -1.979 -1.951 -0.033", "Al -1.979 1.951 -0.033", "Al 1.979 1.951 -0.033", "Al 1.979 -1.951 -0.033", "Nb 0 -1.893 2.159", "Nb 0 1.893 2.159", "Al 0 1.898 -2.164", "Al 0 -1.898 -2.164", "Nb -1.962 0 -2.177", "Nb 1.962 0 -2.177", "Al -2.001 0 2.348", "Al 2.001 0 2.348", "Al -3.806 0 -0.003", "Al 3.806 0 -0.003", "Al 0 -3.808 -0.01", "Al 0 3.808 -0.01", "Al 0 0 -4.287", "Al 0 0 4.357", "Al -1.918 -3.824 2.15", "Al -1.918 3.824 2.15", "Al 1.918 -3.824 2.15", "Al 1.918 3.824 2.15"]}, "Cl bound to a vacancy on the Nb site": {"place in the crystal, Å": [0.0, 0.0, 0.0], "nearest atoms, from there": ["Cl 0 0 1.014", "Al -1.914 -1.914 -0.041", "Al -1.914 1.914 -0.041", "Al 1.914 -1.914 -0.041", "Al 1.914 1.914 -0.041", "Al 0 -1.942 -2.136", "Al 0 1.942 -2.136", "Al -1.942 0 -2.136", "Al 1.942 0 -2.136", "Al -2.108 0 2.221", "Al 0 2.108 2.221", "Al 2.108 0 2.221", "Al 0 -2.108 2.221", "Nb 0 -3.846 0.002", "Nb 0 3.846 0.002", "Nb -3.846 0 0.002", "Nb 3.846 0 0.002", "Al 0 0 -4.205", "Al 0 0 4.314", "Al -1.93 -3.848 -2.144", "Al -1.93 3.848 -2.144", "Al -3.848 -1.93 -2.144", "Al -3.848 1.93 -2.144", "Al 3.848 -1.93 -2.144", "Al 1.93 -3.848 -2.144", "Al 1.93 3.848 -2.144", "Al 3.848 1.93 -2.144"]}}, "run_times": ["r²SCAN relaxation of the perfect crystal in our DFT code (4 atoms): 12 s on 8 vCPUs (AMD EPYC).", "r²SCAN relaxations from several starts, without symmetry, in our DFT code, 5 runs (64 to 65 atoms): 186 to 1,207 s each on 16 vCPUs (AMD EPYC, Intel Xeon 6975P-C).", "r²SCAN relaxation in our DFT code, 5 runs (256 to 257 atoms): 139 to 762 s each on 16 vCPUs (AMD EPYC 9R45, Intel Xeon, Intel Xeon 6975P-C).", "r²SCAN relaxation in our DFT code, in which at least one calculation stopped for want of memory, 2 runs: 706 to 1,424 s each on 16 vCPUs (AMD EPYC, Intel Xeon 6975P-C).", "r²SCAN relaxation in our DFT code, 2 runs (257 atoms): 30 to 42 s each on one H100.", "r²SCAN search for lower electronic states in our DFT code, 4 runs (64 to 65 atoms): 143 to 573 s each on 16 vCPUs (AMD EPYC, Intel Xeon 6975P-C).", "PBEsol stresses of the perfect crystal, for its volume, in our DFT code (4 atoms): 12 s on 8 vCPUs (AMD EPYC).", "PBEsol search for lower electronic states in our DFT code, 4 runs (64 to 65 atoms): 63 to 147 s each on 16 vCPUs (AMD EPYC).", "RPBE stresses of the perfect crystal, for its volume, in our DFT code (4 atoms): 12 s on 8 vCPUs (AMD EPYC).", "RPBE search for lower electronic states in our DFT code, 4 runs (64 to 65 atoms): 78 to 272 s each on 16 vCPUs (AMD EPYC, AMD EPYC 9755).", "r²SCAN residual resistivity in our DFT code, 15 runs (64 to 257 atoms): 15 to 51 s each on one H100.", "r²SCAN single point on the perfect supercell in our DFT code, 2 runs (64 to 256 atoms): 6 to 33 s each on 16 vCPUs (AMD EPYC).", "r²SCAN single point on the perfect supercell in our DFT code (256 atoms): 9 s on one H100.", "PBEsol residual resistivity in our DFT code, 8 runs (256 to 257 atoms): 24 to 51 s each on one H100.", "PBEsol single point on the perfect supercell in our DFT code (256 atoms): 26 s on 16 vCPUs (AMD EPYC).", "PBEsol single point on the perfect supercell in our DFT code (256 atoms): 9 s on one H100.", "RPBE residual resistivity in our DFT code, 8 runs (256 to 257 atoms): 28 to 54 s each on one H100.", "RPBE single point on the perfect supercell in our DFT code (256 atoms): 29 s on 16 vCPUs (AMD EPYC).", "RPBE single point on the perfect supercell in our DFT code (256 atoms): 9 s on one H100.", "LAK stresses of the perfect crystal, for its volume, in our DFT code (4 atoms): 38 s on 8 vCPUs (Intel Xeon).", "LAK residual resistivity in our DFT code, 8 runs (256 to 257 atoms): 30 to 59 s each on one H100.", "r²SCAN stresses of the perfect crystal, for its volume, in our DFT code (4 atoms): 24 s on 8 vCPUs (AMD EPYC)."]}